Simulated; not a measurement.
{"formula": "Sr2Cu2ZrS5", "space_group": "C2/m", "property": "lattice thermal conductivity", "of": {"temperature_K": 300}, "method": {"name": "the phonons' Boltzmann equation with three-phonon, four-phonon and isotope scattering, and wave-like tunnelling between branches, on forces from r²SCAN", "program": "The DFT code, phono3py 4.13 and FourPhonon 1.3, with our own scripts for the force constants", "known_error": "In our test of r²SCAN near 300 K on 7 crystals with such strongly damped phonons, it was typically a factor of 1.4 from the measured value, and mostly too low."}, "notes": ["The crystal is taken as perfectly ordered, and any mixing of its elements on one kind of site, as in a solid solution, would usually lower the conductivity, and greatly if their masses differ widely.", "The conductivity is a mean over directions, for the perfect lattice as it is at 0 K, whether or not that survives to this temperature.", "The force constants were fitted to the forces in 142 randomly displaced supercells, without the long-range forces of Born charges, for which the crystal's gap in r²SCAN is too narrow.", "The strongest bonds set the cubic forces' share, which says little of a loosely held atom.", "The carriers' medians are weighted by the heat that each mode carries, and that of the free path needn't be the product of the other two. These medians follow whichever modes still carry the heat, so more scattering can raise them.", "The carriers' speed along a direction is only its part that way, and the figures that name no direction are of the mean.", "Branches are counted from the lowest at each wavevector.", "The phonons' mesh has 1,050 wavevectors, and a listed mode's share of the heat is that of all its equivalent wavevectors together. The modes nearest Γ also stand for the longer waves that the mesh misses, so their shares, and those of the lowest frequencies, depend on the mesh.", "Tunnelling between branches is in the conductivity, and is left out of the shares of the heat and of the medians.", "Wavevectors q are in the reciprocal axes of the conventional cell.", "The remaining notes are on the crystal's structure and ground state.", "r²SCAN puts Cu's and Ag's filled d levels too high, so such a compound's gap is typically 0.6 to 1.1 eV too narrow, and can close."], "caution": "Some of these results are doubtful; see the notes after them.", "structure": {"cell": {"a": 13.078, "b": 3.877, "c": 9.118, "beta": 116.47}, "sites": [["Sr", "4i", 0.1741, 0, 0.7021], ["Cu", "4i", 0.4444, 0, 0.7079], ["Zr", "2a", 0, 0, 0], ["S", "2d", 0, 0.5, 0.5], ["S", "4i", 0.1536, 0, 0.3011], ["S", "4i", 0.385, 0, 0.057]], "relaxed_in": "r²SCAN", "starting_structure": "a calculated one, made by putting other elements into a structure from the Materials Project or the Crystallography Open Database and relaxing it with the learned potential PET-OMat"}, "values": {"conductivity_W_per_m_K": 1.9, "conductivity_by_axis_W_per_m_K": {"a": 1.4, "b": 3.0, "c": 1.2}, "principal_conductivities_W_per_m_K": [1.1, 1.4, 3.0], "isotopically_pure_conductivity_W_per_m_K": 1.9, "conductivity_in_100_nm_grains_W_per_m_K": 1.5, "conductivity_by_axis_within_one_100_nm_grain_W_per_m_K": {"a": 1.1, "b": 2.6, "c": 0.91}, "frequency_below_which_heat_is_carried_in_100_nm_grains_cm-1": {"50%": 69, "90%": 151}, "percent_of_heat_by_the_lowest_three_branches_in_100_nm_grains": 52, "lattice_thermal_diffusivity_mm2_per_s": 1.0, "isochoric_heat_capacity_MJ_per_m3_K": 1.86, "heat_carriers": {"median_free_path_nm": 12, "median_speed_km_per_s": 2.3, "median_lifetime_ps": 5.1, "percent_of_heat_capacity_that_carries_half_the_heat": 1.3}, "heat_carriers_along_the_best_direction": {"median_speed_km_per_s": 1.9, "median_lifetime_ps": 3.9, "percent_of_heat_capacity_that_carries_half_the_heat": 2.0}, "heat_carriers_along_the_worst_direction": {"median_speed_km_per_s": 1.5, "median_lifetime_ps": 8.5, "percent_of_heat_capacity_that_carries_half_the_heat": 0.28}, "frequency_below_which_heat_is_carried_cm-1": {"50%": 54, "90%": 135}, "percent_of_heat_by_frequency_cm-1": {"0 to 20": 10, "20 to 40": 29, "40 to 60": 16, "60 to 80": 16, "80 to 100": 13, "100 to 120": 5, "120 to 140": 4, "140 to 160": 3, "160 to 180": 0, "180 to 200": 2, "over 200": 4}, "percent_of_heat_by_branch": {"1": 17, "2": 22, "3": 22, "4": 5, "5": 6, "6": 4, "7 to 30": 24}, "modes_that_carry_the_most_heat": [{"branch": 3, "at": "q = (1/5, 0, −1/7)", "equivalent_wavevectors": 2, "frequency_cm-1": 30, "speed_km_per_s": 4.8, "lifetime_ps": 22, "percent_of_heat": 2.2}, {"branch": 2, "at": "q = (1/5, 1/15, −1/7)", "equivalent_wavevectors": 4, "frequency_cm-1": 26, "speed_km_per_s": 2.9, "lifetime_ps": 35, "percent_of_heat": 2.2}, {"branch": 3, "at": "q = (1/5, 0, 0)", "equivalent_wavevectors": 2, "frequency_cm-1": 27, "speed_km_per_s": 4.6, "lifetime_ps": 23, "percent_of_heat": 2.0}, {"branch": 3, "at": "q = (0, 1/15, 0)", "equivalent_wavevectors": 2, "frequency_cm-1": 32, "speed_km_per_s": 5.3, "lifetime_ps": 15, "percent_of_heat": 2.0}, {"branch": 1, "at": "q = (1/5, 0, −1/7)", "equivalent_wavevectors": 2, "frequency_cm-1": 15, "speed_km_per_s": 2.4, "lifetime_ps": 66, "percent_of_heat": 1.6}, {"branch": 2, "at": "q = (0, 1/15, 1/7)", "equivalent_wavevectors": 4, "frequency_cm-1": 24, "speed_km_per_s": 2.9, "lifetime_ps": 24, "percent_of_heat": 1.6}, {"branch": 1, "at": "q = (0, 0, 1/7)", "equivalent_wavevectors": 2, "frequency_cm-1": 15, "speed_km_per_s": 2.6, "lifetime_ps": 53, "percent_of_heat": 1.6}, {"branch": 3, "at": "q = (0, 1/15, 1/7)", "equivalent_wavevectors": 4, "frequency_cm-1": 40, "speed_km_per_s": 4.7, "lifetime_ps": 8.7, "percent_of_heat": 1.4}], "heat_capacity_weighted_anharmonic_linewidth_percent_of_frequency": 4.1, "cubic_forces_at_classical_thermal_displacements_percent_of_harmonic": 22, "four_phonon_percent_of_heat_carrying_phonons_scattering": 14, "tunnelling_percent_of_conductivity": 12}, "ground_state": {"method": "r²SCAN", "program": "dft", "energy_above_hull_meV_per_atom": 0, "magnetic_order": "none"}, "notes_on_the_results": {"notes": ["The direction of the lowest principal value lies 2° from the normal to a and b.", "The conductivity would be 18% higher without four-phonon scattering, and 3% lower in the relaxation-time approximation.", "Our own correction for the longest sound waves, which phono3py's mesh samples poorly, gives 10% of the conductivity.", "The grains' walls are taken to scatter every phonon. The conductivity in grains includes 0.22 W/(m K) of tunnelling, which was calculated again with the walls' scattering added to the modes' widths. The values by axis within one grain include tunnelling.", "Tunnelling isn't calculated again for the mean values without four-phonon scattering and with one isotope of each element, but is held at 0.22 W/(m K).", "By the fitted force constants, the lowest optical mode at Γ is 61 cm⁻¹, moving the atoms mostly along b, with 65% of its kinetic energy on Zr and 20% on Cu; and the lowest mode of the waves that double the cell, at the zone-boundary point q = (1, 0, 0), is 45 cm⁻¹, with 73% of its kinetic energy on Sr and 14% on S. A mode can be low because its atoms are heavy, so these shares needn't show which atom is held most loosely.", "At 300 K its phonons are strongly damped. Heat then also shifts their frequencies, which is left out, and can change the value by a third or more.", "A separate calculation of its harmonic spectrum, by frozen waves, found no imaginary mode at its own wavevectors."]}, "run_times": {"this_property": ["Drawing of randomly displaced supercells: 1 s on 4 vCPUs (AMD EPYC).", "r²SCAN single point, 146 runs: from 10 s (40 atoms, 21 k-points) to 44 s (50 atoms, 40 k-points) on 16 vCPUs (AMD EPYC), summing to 54 min.", "phono3py and FourPhonon, phonon Boltzmann transport with three-phonon scattering and randomly sampled four-phonon processes, after a fit of force constants to given forces (10 atoms, 1,050 three-phonon q-points): 7.0 min on 16 vCPUs (Intel Xeon).", "Together these used 16 vCPU-hours."]}}